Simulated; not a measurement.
{"title": "Infrared bands before and after a step. Co-reactant's ligand exchange, on amorphous InGaZnO₄ with 6.9 OH per nm²: first SnMe₄ binds at O–H and loses Me as CH₄; and in this step H₂O replaces the grafted group's Me with OH, releasing CH₄", "sort": "co-reactant's ligand exchange", "process": "Steps of this sort occur in a co-reactant's half-cycle of atomic layer deposition. These molecules and this surface are one of many combinations that were calculated for comparison, and need not be a working process.", "equation": "O–SnMe₃* + H₂O → O–SnMe₂(OH)* + CH₄", "notation": "A star marks what is bound to the surface. The atoms before a grafted atom count the surface's hydrogens that its ligands have taken, and it may be bonded to more. Me is methyl.", "surface": "amorphous InGaZnO₄ with 6.9 OH per nm², carrying the product of O–H* + SnMe₄ → O–SnMe₃* + CH₄. Its Sn atom is bonded to one O of the face's own", "molecules": ["SnMe₄, tetramethyltin", "H₂O, water", "CH₄, methane"], "series": [{"series": "on several surfaces: first SnMe₄ binds at X–H and loses Me as CH₄; and in this step H₂O replaces the grafted group's Me with OH, releasing CH₄", "what_changes": "the surface", "here": "amorphous InGaZnO₄ with 6.9 OH per nm²"}, {"series": "on amorphous InGaZnO₄ with 6.9 OH per nm²: first SnL₄ binds at O–H and loses L as HL; and in this step H₂O replaces the grafted group's L with OH, releasing HL", "what_changes": "the ligand L", "here": "Me"}], "method": {"structures": "The slab was cut from a glass that the learned potential PET-MAD-S 1.6 quenched from the melt, and that r²SCAN+rVV10 relaxed to zero stress. Its lower part is held, and carries three split water molecules. That potential placed the water, and annealed the slab, and r²SCAN+rVV10 then chose among several forms. This is one patch of 1.2 nm² of one glass, whose sites differ from each other and from other patches'. A learned potential (or in a few steps a rule) proposed the step's product, and r²SCAN+rVV10 in our DFT code relaxed it and the surface before the step. Lower forms may exist. The periodic cell is 10.83 by 10.76 Å at 88°, with about 10 Å of vacuum along z. For this record each method relaxed all but the 49 held atoms again, in that same cell, by our quasi-Newton optimiser on VASP's forces, to 0.015 eV/Å unless a doubt says otherwise.", "dft": "Plane-wave PAW DFT in VASP 6.6.1, with a cutoff of 520 eV, the Γ point alone, Gaussian smearing of 0.01 eV, a dipole correction, and no spin unless a note says so. A value is r²SCAN+rVV10's unless it names another method.", "vibrations": "Each method's force constants are from central differences of its forces, at ±0.03 Å, or ±0.015 Å for an H on C, N, O, F or another H. Only the atoms whose positions are listed move: the added and the reacting groups, some other groups whose bond to H the step stretches, shortens or turns, and some of the atoms that hold them. The others are held in place, and atoms that a translation of the slab relates share their constants.", "bands": "A band gathers nearby modes with one assignment, and gives their summed intensity and their mean wavenumber, weighted by the intensities of r²SCAN+rVV10's modes. Another method's modes, and those with every moving H replaced by D, are matched by overlap, and left out where that is poor. Modes under 300 cm⁻¹ aren't given, nor the slab's own, nor most that are dark because like groups move out of phase. A band's coupling is the kinetic energy that the held neighbours would have as free masses, as a share of its own. It's stated from 4%, where the band is less sure, and the band is left out from 8%, or from 30% for a ligand's own motion. Some that are given still lie among the slab's own phonons, and would mix with them.", "assignments": "Our code makes the assignments, by each bond's share of the potential energy and the bends' kinetic energies. Shares are rough for bends, and for bonds in a ring or a bridge, so a name with a share under half is unsure too. “On” lists a group's bonded neighbours, and a dash says nothing of a bond's order. Symmetric and antisymmetric compare a bridge's bonds to like atoms, and otherwise the like bonds of the atom that is named first. A skeletal bend changes the directions of the named atom's bonds to heavy atoms. Its share is scaled down above 1100 cm⁻¹, where such motion is mostly recoil. A group is called hydrogen-bonded if its H points towards a C, N, O or F within 2.2 Å, and weakly so within 2.6 Å. Those limits are 2.3 and 2.9 Å for a heavier chalcogen or halogen, and 1.8 and 2.05 Å for a hydride. A force constant is the Cartesian one between the bond's two atoms, along the bond, and not a valence one.", "intensities": "An intensity is the usual double-harmonic one, per mole of cells, for only the named directions of the field. The normal one is from the slope of the whole cell's dipole, so it includes the slab's screening, and is that for a field in the vacuum. That slope is found from the forces in fields of ±0.1 V/Å in PBEsol, and otherwise from the displacements. The in-plane one sums both directions, from PBEsol's Born charges by perturbation theory, with no dipole correction. These are rough on so few k-points, and what their sum misses zero by is taken off the slab's own heavy atoms. ", "anharmonicity": "“With anharmonicity” is an estimate for stretches of H, which takes each bond as a Morse oscillator whose exponent is from DFT's forces at ±0.06 Å, with one exponent for all of a carbon's H. It's rough for hydrogen-bonded groups."}, "known_errors": ["Against 27 measured bands of groups on oxides and nitrides, mostly as powders or films, r²SCAN+rVV10's wavenumbers (with anharmonicity for stretches of H, and otherwise harmonic) are a median 1.5% off, or 27 cm⁻¹, with 11 too high. 25 are within 6%, and the worst is 9% off. Of 24 differences of 20 cm⁻¹ or more between like bands, 19 have the right sign, and their median error is 60%. 2 more measured bands couldn't be matched with a calculated one. 1 hadn't finished, and couldn't turn the verdict. That missed our marks, which were a median of 2.5%, nine in ten within 6%, four signs in five, and differences to 50%.", "Intensities weren't checked on surfaces. In 21 measured bands of 8 small gases, r²SCAN+rVV10's are a median 18% off, and lie between 0.7 and 1.6 times the measured ones, which are themselves unsure by 10 to 20%.", "The former's intensities of over 10 km/mol changed by a median of under 1% (at most 87%).", "The former's intensities of over 10 km/mol changed by a median 3% (at most 25%).", "Wavenumbers are unscaled, and are for this one structure at rest, with its periodic images moving in phase. Overtones, Fermi resonances, line widths, temperature, other conformers and sites, and coupling to groups that are held are all left out."], "before_the_step": {"moving_atoms": "Ga₂InSnC₃H₁₀O₂", "modes_given": "32 of 57", "bands": [{"assignment": "O–H stretch of OH on Ga", "at": "O97", "modes": 1, "harmonic_per_cm": {"r²SCAN+rVV10": 3814, "rev-vdW-DF2": 3677, "PBEsol": 3720}, "with_anharmonicity_per_cm": 3628, "harmonic_with_D_per_cm": 2777, "bond_Å": {"r²SCAN+rVV10": 0.961, "rev-vdW-DF2": 0.972, "PBEsol": 0.971}, "force_constant_eV_per_Å2": 50.2}, {"assignment": "antisymmetric C–H stretch of CH₃ on Sn", "at": "C106 C110 C114", "modes": 6, "harmonic_per_cm": {"r²SCAN+rVV10": 3132, "rev-vdW-DF2": 3048, "PBEsol": 3059}, "range_per_cm": [3111, 3150], "by_field_per_cm": {"normal": 3121, "in_plane": 3135}, "with_anharmonicity_per_cm": 3004, "harmonic_with_D_per_cm": 2319, "normal_intensity_km_per_mol": {"r²SCAN+rVV10": 9.3, "rev-vdW-DF2": 6.1, "PBEsol": 2.5}, "in_plane_intensity_km_per_mol": {"PBEsol": 37}, "bond_Å": {"r²SCAN+rVV10": 1.091, "rev-vdW-DF2": 1.099, "PBEsol": 1.101}, "force_constant_eV_per_Å2": 30.9}, {"assignment": "symmetric C–H stretch of CH₃ on Sn", "at": "C106 C110 C114", "modes": 3, "harmonic_per_cm": {"r²SCAN+rVV10": 3024, "rev-vdW-DF2": 2946, "PBEsol": 2948}, "range_per_cm": [3018, 3027], "by_field_per_cm": {"normal": 3020, "in_plane": 3025}, "with_anharmonicity_per_cm": 2897, "harmonic_with_D_per_cm": 2165, "normal_intensity_km_per_mol": {"r²SCAN+rVV10": 7.3, "rev-vdW-DF2": 8.9, "PBEsol": 10}, "in_plane_intensity_km_per_mol": {"PBEsol": 34}, "bond_Å": {"r²SCAN+rVV10": 1.092, "rev-vdW-DF2": 1.1, "PBEsol": 1.102}, "force_constant_eV_per_Å2": 30.8}, {"assignment": "antisymmetric deformation of CH₃ on Sn", "at": "C106 C110 C114", "modes": 6, "harmonic_per_cm": {"r²SCAN+rVV10": 1439, "rev-vdW-DF2": 1399, "PBEsol": 1378}, "range_per_cm": [1429, 1458], "by_field_per_cm": {"normal": 1448, "in_plane": 1436}, "harmonic_with_D_per_cm": 1040, "normal_intensity_km_per_mol": {"r²SCAN+rVV10": 5.7, "rev-vdW-DF2": 7.2, "PBEsol": 7.8}, "in_plane_intensity_km_per_mol": {"PBEsol": 21}}, {"assignment": "umbrella of CH₃ on Sn", "at": "C106 C110 C114", "modes": 3, "harmonic_per_cm": {"r²SCAN+rVV10": 1191, "rev-vdW-DF2": 1161, "PBEsol": 1145}, "range_per_cm": [1181, 1205], "harmonic_with_D_per_cm": 923, "normal_intensity_km_per_mol": {"r²SCAN+rVV10": 3.4, "rev-vdW-DF2": 2.5, "PBEsol": 4.0}, "in_plane_intensity_km_per_mol": {"PBEsol": 14}}, {"assignment": "bend of OH on Ga", "at": "O97", "modes": 1, "harmonic_per_cm": {"r²SCAN+rVV10": 820, "rev-vdW-DF2": 813, "PBEsol": 804}}, {"assignment": "rock of CH₃ on Sn", "at": "C106 C110 C114", "modes": 3, "harmonic_per_cm": {"r²SCAN+rVV10": 794, "rev-vdW-DF2": 774, "PBEsol": 773}, "range_per_cm": [786, 798], "by_field_per_cm": {"normal": 789, "in_plane": 795}, "harmonic_with_D_per_cm": 605}, {"assignment": "rock of CH₃ on Sn", "at": "C106 C110 C114", "modes": 3, "harmonic_per_cm": {"r²SCAN+rVV10": 724, "rev-vdW-DF2": 704, "PBEsol": 701}, "range_per_cm": [697, 737], "harmonic_with_D_per_cm": 550}, {"assignment": "Ga–O stretch of O on Ga, In and Sn", "at": "O76", "share_percent": 42, "mixed_with": "Sn–O stretch of O on Ga, In and Sn (34%)", "modes": 1, "harmonic_per_cm": {"r²SCAN+rVV10": 667, "rev-vdW-DF2": 641, "PBEsol": 649}, "harmonic_with_D_per_cm": 677, "bond_Å": {"r²SCAN+rVV10": 1.854, "rev-vdW-DF2": 1.862, "PBEsol": 1.856}, "force_constant_eV_per_Å2": 12.3}, {"assignment": "Ga–O stretch of OH on Ga", "at": "O97", "modes": 1, "harmonic_per_cm": {"r²SCAN+rVV10": 617, "rev-vdW-DF2": 581, "PBEsol": 591}, "bond_Å": {"r²SCAN+rVV10": 1.829, "rev-vdW-DF2": 1.847, "PBEsol": 1.834}, "force_constant_eV_per_Å2": 16.0}, {"assignment": "antisymmetric Sn–C stretch of CH₃ on Sn", "at": "C106 C110 C114", "modes": 2, "harmonic_per_cm": {"r²SCAN+rVV10": 539, "rev-vdW-DF2": 515, "PBEsol": 530}, "range_per_cm": [525, 543], "by_field_per_cm": {"normal": 531, "in_plane": 539}, "harmonic_with_D_per_cm": 491, "bond_Å": {"r²SCAN+rVV10": 2.143, "rev-vdW-DF2": 2.155, "PBEsol": 2.135}, "force_constant_eV_per_Å2": 10.8}, {"assignment": "In–O stretch of O on Ga, In and Sn", "at": "O76", "share_percent": 30, "mixed_with": "Sn–O stretch of O on Ga, In and Sn (26%)", "modes": 1, "harmonic_per_cm": {"r²SCAN+rVV10": 536, "rev-vdW-DF2": 510, "PBEsol": 509}, "bond_Å": {"r²SCAN+rVV10": 2.152, "rev-vdW-DF2": 2.167, "PBEsol": 2.155}, "force_constant_eV_per_Å2": 5.5}, {"assignment": "symmetric Sn–C stretch of CH₃ on Sn", "at": "C106 C110 C114", "modes": 1, "harmonic_per_cm": {"r²SCAN+rVV10": 503, "rev-vdW-DF2": 477, "PBEsol": 496}, "harmonic_with_D_per_cm": 458, "bond_Å": {"r²SCAN+rVV10": 2.143, "rev-vdW-DF2": 2.156, "PBEsol": 2.136}, "force_constant_eV_per_Å2": 10.8}], "strongest_left_out_for_their_coupling": ["torsion of OH on Ga"], "positions_Å": "In63 1.62 2.59 14.85; Ga65 4.69 3.23 13.54; O76 3.67 3.19 15.09; Ga83 6.72 -1.58 14.34; O97 5.80 -1.72 15.91; H98 5.67 -0.88 16.35; Sn105 4.30 4.00 16.87; C106 3.96 6.08 16.52; H107 2.88 6.24 16.48; H108 4.43 6.35 15.57; H109 4.40 6.68 17.32; C110 6.27 3.17 17.08; H111 7.00 3.95 16.92; H112 6.38 2.75 18.09; H113 6.38 2.38 16.34; C114 2.95 3.09 18.27; H115 2.52 2.18 17.83; H116 3.49 2.80 19.18; H117 2.15 3.78 18.54"}, "after_the_step": {"moving_atoms": "Ga₂InSnC₂H₈O₃", "modes_given": "28 of 51", "bands": [{"assignment": "O–H stretch of hydrogen-bonded OH on Ga", "at": "O97", "modes": 1, "harmonic_per_cm": {"r²SCAN+rVV10": 3495, "rev-vdW-DF2": 3306, "PBEsol": 3174}, "with_anharmonicity_per_cm": 3258, "harmonic_with_D_per_cm": 2547, "bond_Å": {"r²SCAN+rVV10": 0.977, "rev-vdW-DF2": 0.992, "PBEsol": 1.001}, "force_constant_eV_per_Å2": 42.6, "hydrogen_bond": "1.83 Å from H to O"}, {"assignment": "O–H stretch of hydrogen-bonded OH on Sn", "at": "O118", "modes": 1, "harmonic_per_cm": {"r²SCAN+rVV10": 3417, "rev-vdW-DF2": 3242, "PBEsol": 3070}, "with_anharmonicity_per_cm": 3176, "harmonic_with_D_per_cm": 2490, "bond_Å": {"r²SCAN+rVV10": 0.981, "rev-vdW-DF2": 0.995, "PBEsol": 1.006}, "force_constant_eV_per_Å2": 41.1, "hydrogen_bond": "1.83 Å from H to O"}, {"assignment": "antisymmetric C–H stretch of CH₃ on Sn", "at": "C106 C110", "modes": 4, "harmonic_per_cm": {"r²SCAN+rVV10": 3135, "rev-vdW-DF2": 3056, "PBEsol": 3056}, "range_per_cm": [3131, 3148], "with_anharmonicity_per_cm": 3007, "harmonic_with_D_per_cm": 2324, "normal_intensity_km_per_mol": {"r²SCAN+rVV10": 3.1, "rev-vdW-DF2": 2.1, "PBEsol": 1.4}, "in_plane_intensity_km_per_mol": {"PBEsol": 120}, "bond_Å": {"r²SCAN+rVV10": 1.091, "rev-vdW-DF2": 1.099, "PBEsol": 1.101}, "force_constant_eV_per_Å2": 31.1}, {"assignment": "symmetric C–H stretch of CH₃ on Sn", "at": "C106 C110", "modes": 2, "harmonic_per_cm": {"r²SCAN+rVV10": 3023, "rev-vdW-DF2": 2947, "PBEsol": 2932}, "range_per_cm": [3022, 3036], "with_anharmonicity_per_cm": 2895, "harmonic_with_D_per_cm": 2163, "normal_intensity_km_per_mol": {"r²SCAN+rVV10": 3.3, "rev-vdW-DF2": 3.3, "PBEsol": 3.4}, "in_plane_intensity_km_per_mol": {"PBEsol": 94}, "bond_Å": {"r²SCAN+rVV10": 1.091, "rev-vdW-DF2": 1.099, "PBEsol": 1.101}, "force_constant_eV_per_Å2": 31.1}, {"assignment": "antisymmetric deformation of CH₃ on Sn", "at": "C106 C110", "modes": 4, "harmonic_per_cm": {"r²SCAN+rVV10": 1442, "rev-vdW-DF2": 1400, "PBEsol": 1381}, "range_per_cm": [1430, 1450], "harmonic_with_D_per_cm": 1043, "normal_intensity_km_per_mol": {"r²SCAN+rVV10": 2.8, "rev-vdW-DF2": 3.2, "PBEsol": 4.5}, "in_plane_intensity_km_per_mol": {"PBEsol": 7.9}}, {"assignment": "umbrella of CH₃ on Sn", "at": "C106 C110", "modes": 2, "harmonic_per_cm": {"r²SCAN+rVV10": 1200, "rev-vdW-DF2": 1167, "PBEsol": 1152}, "range_per_cm": [1197, 1202], "harmonic_with_D_per_cm": 927, "normal_intensity_km_per_mol": {"r²SCAN+rVV10": 2.0, "rev-vdW-DF2": 0.7, "PBEsol": 1.5}, "in_plane_intensity_km_per_mol": {"PBEsol": 8.2}}, {"assignment": "bend of OH on Sn", "at": "O118", "modes": 1, "harmonic_per_cm": {"r²SCAN+rVV10": 1125, "rev-vdW-DF2": 1114, "PBEsol": 1170}, "harmonic_with_D_per_cm": 824, "normal_intensity_km_per_mol": {"r²SCAN+rVV10": 0.1, "rev-vdW-DF2": 1.2, "PBEsol": 2.5}}, {"assignment": "bend of OH on Ga", "at": "O97", "modes": 1, "harmonic_per_cm": {"r²SCAN+rVV10": 1019, "rev-vdW-DF2": 1018, "PBEsol": 1058}, "harmonic_with_D_per_cm": 750}, {"assignment": "rock of CH₃ on Sn", "at": "C110", "modes": 2, "harmonic_per_cm": {"r²SCAN+rVV10": 816, "rev-vdW-DF2": 795, "PBEsol": 794}, "range_per_cm": [800, 823], "by_field_per_cm": {"normal": 805, "in_plane": 820}, "harmonic_with_D_per_cm": 619, "normal_intensity_km_per_mol": {"r²SCAN+rVV10": 20, "rev-vdW-DF2": 20, "PBEsol": 23}, "in_plane_intensity_km_per_mol": {"PBEsol": 60}}, {"assignment": "rock of CH₃ on Sn", "at": "C106", "modes": 2, "harmonic_per_cm": {"r²SCAN+rVV10": 748, "rev-vdW-DF2": 727, "PBEsol": 721}, "range_per_cm": [746, 761], "harmonic_with_D_per_cm": 561, "normal_intensity_km_per_mol": {"r²SCAN+rVV10": 0.4, "rev-vdW-DF2": 5.6, "PBEsol": 0.8}}, {"assignment": "torsion of OH on Ga", "at": "O97", "share_percent": 61, "mixed_with": "rock of CH₃ on Sn (20%)", "modes": 1, "harmonic_per_cm": {"r²SCAN+rVV10": 729}, "harmonic_with_D_per_cm": 511}, {"assignment": "torsion of OH on Sn", "at": "O118", "coupling_percent": 4, "modes": 1, "harmonic_per_cm": {"r²SCAN+rVV10": 716, "rev-vdW-DF2": 695}, "harmonic_with_D_per_cm": 517}, {"assignment": "Ga–O stretch of OH on Ga", "at": "O97", "share_percent": 49, "mixed_with": "Sn–O stretch of O on Ga, In and Sn (20%); Ga–O stretch of O on Ga, In and Sn (18%)", "modes": 2, "harmonic_per_cm": {"r²SCAN+rVV10": 662, "rev-vdW-DF2": 629, "PBEsol": 635}, "range_per_cm": [657, 663], "harmonic_with_D_per_cm": 658, "bond_Å": {"r²SCAN+rVV10": 1.806, "rev-vdW-DF2": 1.821, "PBEsol": 1.812}, "force_constant_eV_per_Å2": 17.8}, {"assignment": "Sn–O stretch of OH on Sn", "at": "O118", "modes": 1, "harmonic_per_cm": {"r²SCAN+rVV10": 586, "rev-vdW-DF2": 564, "PBEsol": 582}, "harmonic_with_D_per_cm": 594, "normal_intensity_km_per_mol": {"r²SCAN+rVV10": 0.0, "rev-vdW-DF2": 0.0, "PBEsol": 0.1}, "bond_Å": {"r²SCAN+rVV10": 1.988, "rev-vdW-DF2": 2.0, "PBEsol": 1.983}, "force_constant_eV_per_Å2": 16.1}, {"assignment": "antisymmetric Sn–C stretch of CH₃ on Sn", "at": "C106 C110", "modes": 1, "harmonic_per_cm": {"r²SCAN+rVV10": 551, "rev-vdW-DF2": 529, "PBEsol": 545}, "harmonic_with_D_per_cm": 506, "normal_intensity_km_per_mol": {"r²SCAN+rVV10": 1.6, "rev-vdW-DF2": 0.9, "PBEsol": 0.8}, "bond_Å": {"r²SCAN+rVV10": 2.128, "rev-vdW-DF2": 2.141, "PBEsol": 2.122}, "force_constant_eV_per_Å2": 11.3}, {"assignment": "symmetric Sn–C stretch of CH₃ on Sn", "at": "C106 C110", "modes": 1, "harmonic_per_cm": {"r²SCAN+rVV10": 515, "rev-vdW-DF2": 490, "PBEsol": 507}, "harmonic_with_D_per_cm": 470, "in_plane_intensity_km_per_mol": {"PBEsol": 2.0}, "bond_Å": {"r²SCAN+rVV10": 2.131, "rev-vdW-DF2": 2.144, "PBEsol": 2.125}, "force_constant_eV_per_Å2": 11.2}, {"assignment": "Sn–O stretch of O on Ga, In and Sn", "at": "O76", "share_percent": 26, "mixed_with": "In–O stretch of O on Ga, In and Sn (23%); Ga–O stretch of O on Ga, In and Sn (17%)", "modes": 1, "harmonic_per_cm": {"r²SCAN+rVV10": 508, "rev-vdW-DF2": 481, "PBEsol": 487}, "harmonic_with_D_per_cm": 498, "normal_intensity_km_per_mol": {"r²SCAN+rVV10": 1.1, "rev-vdW-DF2": 2.1, "PBEsol": 3.5}, "bond_Å": {"r²SCAN+rVV10": 2.034, "rev-vdW-DF2": 2.058, "PBEsol": 2.05}, "force_constant_eV_per_Å2": 12.0}], "strongest_left_out_for_their_coupling": ["skeletal bend at Sn on two C and two O"]}, "difference_spectrum": {"about": "r²SCAN+rVV10's harmonic spectrum of the moving groups alone, after the step less before, for a field along the normal, with Gaussian lines 20 cm⁻¹ wide at half height. These are its largest peaks above 950 cm⁻¹ that come from the bands given, each as the km/mol of one line of the same height. A band that only shifts makes a loss beside a gain, though one of the two can be too low or too weak to be listed. Gases aren't included. Nor are any groups that were held, whose intensities can change by as much or more, as an adsorbate screens or turns them.", "peaks": [{"per_cm": 3814, "mostly": "O–H stretch of OH on Ga"}, {"per_cm": 3495, "mostly": "O–H stretch of hydrogen-bonded OH on Ga"}, {"per_cm": 3417, "mostly": "O–H stretch of hydrogen-bonded OH on Sn"}, {"per_cm": 3145, "gain": 1.0, "mostly": "antisymmetric C–H stretch of CH₃ on Sn"}, {"per_cm": 3118, "loss": 5.5, "mostly": "antisymmetric C–H stretch of CH₃ on Sn"}, {"per_cm": 3040, "gain": 1.7, "mostly": "symmetric C–H stretch of CH₃ on Sn"}, {"per_cm": 3019, "mostly": "symmetric C–H stretch of CH₃ on Sn"}, {"per_cm": 1460, "loss": 1.7, "mostly": "antisymmetric deformation of CH₃ on Sn"}, {"per_cm": 1439, "loss": 1.4, "mostly": "antisymmetric deformation of CH₃ on Sn"}, {"per_cm": 1207, "loss": 1.5, "mostly": "umbrella of CH₃ on Sn"}, {"per_cm": 1019, "mostly": "bend of OH on Ga"}], "held_groups": "By PBEsol's forces in fields of ±0.1 V/Å, and with each bond as a local mode, the held bonds' stretches' summed normal intensity goes from 42 to 58 km/mol for 6 O–H."}, "notes": ["In PBEsol's structure after the step, bonds point up to 26° away from their directions in r²SCAN+rVV10's (most of all C106–H109), so the two methods' values are for different conformers."], "run_times": ["r²SCAN+rVV10 relaxation in VASP, after a rough warm-up in PBEsol, 2 runs (115 to 117 atoms): 2,069 to 5,458 s each on 32 vCPUs (AMD EPYC).", "r²SCAN+rVV10 force constants and dipole derivatives by finite differences in VASP, after a rough warm-up in PBEsol, 14 runs (115 to 117 atoms): 2,270 to 9,500 s each on 32 vCPUs (AMD EPYC, Intel Xeon).", "rev-vdW-DF2 relaxation in VASP, after a rough warm-up in PBEsol, 2 runs (115 to 117 atoms): 4,184 to 7,016 s each on 16 vCPUs (AMD EPYC).", "rev-vdW-DF2 force constants and dipole derivatives by finite differences in VASP, after a rough warm-up in PBEsol, 10 runs (115 to 117 atoms): 2,152 to 10,821 s each on 16 vCPUs (AMD EPYC, Intel Xeon).", "PBEsol relaxation in VASP, after a rough warm-up in PBEsol, 2 runs (115 to 117 atoms): 2,828 to 5,927 s each on 16 vCPUs (AMD EPYC, Intel Xeon).", "PBEsol force constants and dipole derivatives by finite differences in VASP, after a rough warm-up in PBEsol, 10 runs (115 to 117 atoms): 1,308 to 7,737 s each on 16 vCPUs (AMD EPYC, Intel Xeon).", "PBEsol Born charges by perturbation theory in VASP, after a rough warm-up in PBEsol, 2 runs (115 to 117 atoms): 7,647 to 7,785 s each on 16 vCPUs (AMD EPYC).", "PBEsol forces in two fields along the normal in VASP, after a rough warm-up in PBEsol, 2 runs (115 to 117 atoms): 830 to 865 s each on 16 vCPUs (AMD EPYC, Intel Xeon)."]}